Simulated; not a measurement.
{"formula": "Nb2SnC", "space_group": "P6_3/mmc", "property": "vacancy", "of": {"defect": "Nb vacancy", "charge": 0}, "method": {"name": "r²SCAN supercell, relaxed in a fixed cell", "program": "dft", "known_error": "In 25 pure metals the vacancy's energy was 0.3 eV from the measured one on average and up to 1.1 eV off; no alloy or metallic compound was checked, and of magnetic compounds only two oxides, whose O vacancies were 0.3 and 0.9 eV too high."}, "notes": ["It is in a supercell of 72 atoms that repeats every 9.8 Å.", "In the compound the chemical potential of Nb is at most its element's, and wherever it is lower, the vacancy costs less by as much.", "The values leave out spin–orbit coupling."], "structure": {"cell": {"a": 3.265, "c": 13.789}, "sites": [["Nb", "4f", "1/3", "2/3", 0.5824], ["Sn", "2c", "1/3", "2/3", 0.25], ["C", "2a", 0, 0, 0]], "relaxed_in": "r²SCAN", "starting_structure": "a calculated one from the Materials Project"}, "values": {"formation_energy_with_its_atom_put_in_its_element_eV": 2.5, "the_same_with_no_atom_moved_eV": 2.92, "element_as": "bcc Nb (space group Im-3m)", "change_of_net_moment_muB": 0.0}, "ground_state": {"method": "r²SCAN", "program": "dft", "energy_above_hull_meV_per_atom": 0, "magnetic_order": "none"}, "notes_on_the_results": {"notes": ["Relaxing moves the nearest atoms: 3 C by 0.05 Å outwards.", "A learned potential (PET-OMat) gave DFT its first guess, and found no other low minimum by pushing the atoms around this vacancy."]}, "run_times": {"this_property": ["The learned potential PET-OMat, relaxations of a supercell with a vacancy (71 atoms, 1 defect position): 26 s on 16 vCPUs (AMD EPYC).", "r²SCAN relaxation in a fixed cell, 2 runs (18 k-points): 49 s (71 atoms, 6 steps) and 56 s (72 atoms, 4 steps) on 16 vCPUs (AMD EPYC).", "r²SCAN single point, 4 runs (71 atoms): from 36 s (18 k-points) to 2.6 min (180 k-points) on 16 vCPUs (AMD EPYC), summing to 6.2 min.", "r²SCAN single point, 2 runs (8 atoms): 8 s (162 k-points) and 18 s (1,620 k-points) on 4 vCPUs (AMD EPYC).", "Together these used 2.3 vCPU-hours.", "Its runs, timed or not, include those on the perfect crystal, but not any shared ones behind its element's energy."]}}